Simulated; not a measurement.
{"formula": "ScPdSi", "space_group": "Pnma", "property": "electron–phonon coupling and superconductivity", "method": {"name": "Harmonic phonons and their coupling to the electrons by linear response in r²SCAN, without spin–orbit coupling, and then the isotropic Eliashberg equations, with an assumed μ* of 0.13, the conventional value (arXiv:cond-mat/9604124), which we take at the phonons' root mean square energy", "program": "dft", "known_error": "In our tests on 39 superconductors it gave 0.3 to 5.5 times the measured transition temperature, and typically 1.3 times, on 20 its λ was typically 1.5 times the value inferred from experiment, and a few metals that hardly superconduct, or don't, got transitions of up to 12 K."}, "notes": ["The mesh of phonons stands for a supercell 11 Å wide. The electrons' smearing of 0.4 eV, with which the phonons were calculated, can hide a weak charge-density wave. For the sums over the Fermi surface, the phonons and their coupling were interpolated onto a much denser mesh.", "With an eighth of the points on the mesh for the Fermi surface, λ comes out within 1%, and the transition within 0.1 K. The full mesh's density of states is within 3% of the converged one. The phonons' own mesh wasn't refined. At q = (0, 0, 0.5), q = (0, 0.5, 0.5), q = (0.5, 0, 0.5) and q = (0.5, 0.5, 0.5) in the reciprocal axes of the cell that is given, where a distortion would double the primitive cell, the phonons are merely interpolated, so an instability there could be missed.", "Our own script gets the gap at 0 K, which is Δ and not 2Δ, from the isotropic transition by Mitrović's fit, the coherence length from that gap, and the penetration depth from λ and the plasma energy, as means over directions for a crystal without defects."], "structure": {"cell": {"a": 6.574, "b": 4.071, "c": 7.412}, "sites": [["Sc", "4c", 0.0085, 0.25, 0.1941], ["Pd", "4c", 0.1711, 0.25, 0.573], ["Si", "4c", 0.283, 0.25, 0.893]], "relaxed_in": "r²SCAN", "starting_structure": "a calculated one from the Materials Project"}, "values": {"electron_phonon_coupling_lambda": 0.62, "lambda_by_the_element_that_moves": {"Sc": 0.15, "Pd": 0.36, "Si": 0.11}, "three_lowest_branches_share_of_lambda_percent": 29, "most_strongly_coupled_share_of_the_zone_that_gives_half_of_lambda_percent": 40, "superconducting_temperature_K": 2.6, "superconducting_temperature_at_other_mu_star_K": {"0.10": 3.8, "0.16": 1.7}, "superconducting_temperature_anisotropic_K": 2.8, "superconducting_temperature_by_mcmillans_formula_K": 2.9, "superconducting_temperature_by_allen_and_dynes_formula_K": 3.0, "superconducting_gap_meV": 0.4, "gap_spread_percent": 55, "london_penetration_depth_nm": 80, "coherence_length_nm": 120, "sommerfeld_coefficient_with_phonon_enhancement_mJ_per_K2_per_mol_of_formula_units": 5.6, "states_of_both_spins_at_fermi_level_per_eV_per_atom": 0.49, "plasma_energy_eV": 3.2, "root_mean_square_fermi_speed_1e6_m_per_s": 0.36, "coupling_weighted_logarithmic_mean_phonon_energy_meV": 14, "coupling_weighted_root_mean_square_phonon_energy_meV": 19, "lambda_times_mean_square_phonon_energy_meV2": 220, "phonon_energy_below_which_half_of_lambda_lies_meV": 14, "highest_phonon_energy_meV": 46}, "measured": ["The measured superconducting critical temperature is 1.7 K, by resistivity and heat capacity, on a polycrystal (Shinoda et al., arXiv:2312.06045, 2023).", "The measured Sommerfeld coefficient is 4.89 mJ/K² per mole of formula units, from 1.9 to 6 K, from the heat capacity, on a polycrystal (Shinoda et al., arXiv:2312.06045, 2023).", "A measured coefficient includes the enhancement of the electrons' mass by phonons and by spin fluctuations.", "Measured: Sommerfeld coefficient 1.63 mJ/(K² mol of atoms) (from 1.9 to 6 K, from the heat capacity, on a polycrystal)."], "ground_state": {"method": "r²SCAN", "program": "dft", "energy_above_hull_meV_per_atom": 0, "magnetic_order": "none"}, "notes_on_the_results": {"notes": ["The anisotropic transition temperature is from equations that let the gap vary over the Fermi surface, and follow the density of states away from the Fermi level. At a quarter of that temperature, the middle 90% of the states at the Fermi level have gaps of 0.28 to 0.51 meV, a spread of 55% of their mean."]}, "run_times": {"this_property": ["r²SCAN single point, 2 runs (12 atoms): 11 s (54 k-points) and 34 s (450 k-points) on 4 vCPUs (AMD EPYC).", "r²SCAN relaxation (12 atoms, 180 k-points, 3 steps): 11 s on 16 vCPUs (AMD EPYC).", "r²SCAN DFPT electron–phonon coupling with its ground state, Boltzmann resistivity and Eliashberg equations (12 atoms, 216 k-points, 8-point q-mesh, 4,096-point fine k- and q-mesh): 47 min on 60 vCPUs (Intel Xeon).", "Together these used 47 vCPU-hours."]}}